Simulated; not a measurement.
{"formula": "Ag4Zn5Al2", "space_group": "P2/m", "property": "optical response and colour of a metal", "method": {"name": "r²SCAN", "program": "dft", "known_error": "In our tests on 21 metals, its reflectance near 633 nm missed the measured one by 4 percentage points in the median, but by 19 to 28 in copper, TiN and AuAl₂, and in an earlier test by 38 in VN."}, "notes": ["The spectrum is that of independent particles, without local fields or spin–orbit coupling. The free electrons' damping isn't calculated, but taken as 0.1 eV. The transitions between bands are smeared by 0.1 eV, and their lifetimes, which would smooth peaks and dips, are left out.", "A reflectance is a flat surface's at normal incidence, and the colour is that of its mirror reflection in daylight. They and ε are means over polarisations. The film is free-standing and has that mean ε, and the sunlight is AM1.5G. The sphere is far smaller than the wavelength, and a value for a range is a mean over photon energy.", "r²SCAN puts the filled d bands of Ag too high, so any transitions from them begin too low, in a true metal by some tenths of an eV.", "The lowest plasmon is taken as the first energy at which ε₁ rises through zero with an ε₂ under 2, or under 5 if that zero is sharp. The strongest peak of energy loss can lie far higher. Over 8 eV ε₁ often grazes zero, so the plasmon can be many eV wide, and another zero could have counted. Its energy hasn't been tested against measurement."], "structure": {"cell": {"a": 6.749, "b": 2.872, "c": 9.033, "beta": 93.99}, "sites": [["Ag", "2m", 0.214, 0, 0.5513], ["Ag", "2m", 0.3373, 0, 0.1074], ["Zn", "1b", 0, 0.5, 0], ["Zn", "2n", 0.0531, 0.5, 0.2889], ["Zn", "2n", 0.2962, 0.5, 0.8415], ["Al", "2n", 0.4387, 0.5, 0.3567]], "relaxed_in": "r²SCAN", "starting_structure": "a calculated one from the Alexandria database"}, "values": {"unscreened_plasma_energy_of_free_electrons_eV": 6.09, "least_unscreened_plasma_energy_over_polarisations_eV": 5.95, "polarisation_of_plasmon_and_onset": "none, as they are those of the mean ε", "lowest_plasmon_eV": 11.52, "interband_onset_eV": null, "reflectance_percent": {"450 nm": 73, "550 nm": 75, "633 nm": 75, "650 nm": 75}, "permittivity_at_633_nm": {"ε1": -21, "ε2": 27}, "interband_ε2": {"0.5 eV": 104, "0.75 eV": 86, "1 eV": 55, "1.25 eV": 42, "1.5 eV": 38, "2 eV": 25, "3 eV": 11, "5 eV": 2.5}, "plasmonic_quality_−ε1/ε2_at_633_nm": 0.78, "colour_CIELAB": {"L*": 89, "a*": 0, "b*": 1, "C*": 1}, "sunlight_absorbed_by_an_opaque_piece_percent": 23, "daylight_through_a_10_nm_film_percent": 15, "width_of_hyperbolic_range_eV": 0.0, "absorption_of_a_small_sphere_in_water_um2_per_um3": {"400 to 700 nm": 9.7, "700 to 1350 nm": 2.6}, "mean_interband_ε2_from_800_to_2500_nm": 62}, "ground_state": {"method": "r²SCAN", "program": "dft", "energy_above_hull_meV_per_atom": 70, "magnetic_order": "none"}, "notes_on_the_results": {"notes": ["The free electrons' plasma energy is 6.09 eV (6.3 at 17° from c, 6.0 at 21° from a and 5.9 along b). With the transitions between bands, the lowest plasmon lies at 11.52 eV, where the mean ε₁ rises through zero and ε₂, with the free electrons' part, is 1.2.", "The mean ε₂ of the transitions between bands is already over 1 at 0.3 eV, the lowest energy that is looked at, so no onset is given. A clear window, in which it stays under 1 just above the plasmon, is looked for only where the plasmon lies under 5 eV.", "At 633 nm, by axis, ε is −27 + 19i along b, −20 + 31i at 18° from c and −15 + 30i at 22° from a. Depending on the polarisation, the reflectance runs from 70 to 82%, a contrast of 12 points.", "The absorption of a small sphere of it in water has no strong, clear peak between 0.5 and 5 eV, but rises to 202 μm² per μm³ by 5 eV. The sphere's plasmon needs ε₁ near −3.5 and a small ε₂."]}, "run_times": {"this_property": ["r²SCAN single point with independent-particle optics (11 atoms, 360 k-points, 180-point k-mesh for the optics, 125 bands, k·p interpolation between the k-points): 53 s on 16 vCPUs (AMD EPYC)."]}}